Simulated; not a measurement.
{"formula": "V3Al", "space_group": "Pm-3n", "property": "electric field gradients and quadrupole couplings", "method": {"name": "r²SCAN", "program": "dft", "known_error": "In our tests on 74 crystals, none a known magnet or with a U, 83 quadrupole couplings lay typically 10% from the measured ones, but small ones can be far off, and in four salts with nearly degenerate d orbitals Fe's Mössbauer splittings were mostly 1.6 to 3 times too large."}, "notes": ["The gradients are for atoms at rest. Vzz is the tensor's principal value of largest size. A coupling is the size of eQVzz/h, for the isotope's tabulated quadrupole moment Q (Stone, IAEA, INDC(NDS)-0833, 2021).", "The gradients are those of the magnetic state, whose order, uneven filling of the orbitals or slight distortion can give a site a gradient or an asymmetry that the structure's symmetry forbids. Where it makes a site's atoms differ, the largest is given. An NQR line leaves out the hyperfine field of that order, which would split it.", "The remaining notes are on the crystal's structure and ground state.", "A real form can lie above another if it is made at high pressure or temperature. DFT can also misrank two forms, as r²SCAN puts rutile above anatase, and hcp Co above bcc.", "r²SCAN can give a metal moments that are too large, or that the real one lacks, and can choose the wrong order."], "caution": "Some of these results are doubtful; see the notes after them.", "structure": {"cell": {"a": 4.843}, "sites": [["V", "6c", 0.25, 0, 0.5], ["Al", "2a", 0, 0, 0]], "relaxed_in": "r²SCAN", "starting_structure": "a calculated one from the Materials Project"}, "values": {"sites": {"V": {"Vzz_1e21_V_per_m2": 2.05, "asymmetry": 0.93, "Vzz_axis": "towards a neighbouring V", "isotope": "51V", "quadrupole_coupling_size_MHz": 2.58, "highest_NQR_line_MHz": 0.501}, "Al": {"Vzz_1e21_V_per_m2": 0.38, "asymmetry": 0.0, "isotope": "27Al", "quadrupole_coupling_size_MHz": 1.33, "highest_NQR_line_MHz": 0.4}}}, "ground_state": {"method": "r²SCAN", "program": "dft", "energy_above_hull_meV_per_atom": 96, "magnetic_order": "antiferromagnetic"}, "notes_on_the_results": {"notes": ["By Löwdin's projections, V's d orbitals hold 3.98 electrons, and dxy + dx²−y² − (dxz + dyz)/2 − dz² is −0.20, with z along the axis of Vzz. These counts move charge from anions to cations, so they compare only between sites with like neighbours, and to about 0.03 electron. A positive imbalance makes Vzz more positive, but uneven p orbitals, which aren't counted, often outweigh it.", "At Al, a coarser mesh of k-points may change the gradient by up to a quarter, or by 0.04 × 10²¹ V/m² where it is small.", "Where the asymmetry is near 1, Vzz's sign and axis say little.", "The remaining notes are on the crystal's structure and ground state.", "The crystal lies 96 meV per atom above another structure of this formula, one from our own calculations in space group Fm-3m.", "In its magnetic order, a distortion strains the crystal by up to 0.9% and shifts atoms by up to 0.06 Å, which is averaged out in the structure that is given."]}, "run_times": {"this_property": ["r²SCAN single point with electric field gradients, 2 runs (8 atoms, spin-polarised): 35 s (2,048 k-points) and 64 s (3,456 k-points) on 16 vCPUs (AMD EPYC).", "r²SCAN single point (8 atoms, 864 k-points, spin-polarised): 18 s on 16 vCPUs (AMD EPYC).", "Together these used 31 vCPU-minutes."]}}